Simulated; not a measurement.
{"reaction": "[Hf(OH)₄(H₂O)₂] + C₂F₃O₂⁻ + H⁺ ⇌ [Hf(C₂F₃O₂)(OH)₃(H₂O)₃]", "what": "Exchange of hydroxide, oxide or water for C₂F₃O₂⁻, and a proton, to give Hf(IV) with 1 × trifluoroacetate, at a net charge of 0", "ligand": {"name": "trifluoroacetate", "as_a_neutral_molecule": "C₂HF₃O₂", "SMILES_without_its_movable_protons,_and_with_its_donors_numbered": "[O-:1]C(C(F)(F)F)=[O:2]"}, "about": "An equilibrium in water at 25 °C and infinite dilution, of the sort that decides what wet etches, cleans and polishes dissolve and keep in solution. A complex here has one central atom, and is given in its lowest form found, with whatever number of bound waters that has. Ions and ligands are crossed to fill series, so many of these species would really precipitate, polymerise or react further, or form too slowly to be seen, and none of that is considered.", "series": ["Exchange of hydroxide, oxide or water for C₂F₃O₂⁻, and a proton, to give M(IV) with 1 × trifluoroacetate, at a net charge of 0", "Exchange of hydroxide, oxide or water for L, with a charge of −1, and a proton, to give Hf(IV) with 1 × L, at a net charge of 0", "Exchange of hydroxide, oxide or water for C₂F₃O₂⁻, and a proton, to give Hf(IV) with n × trifluoroacetate, at a net charge of 0", "Exchange of hydroxide, oxide or water for C₂F₃O₂⁻, and a proton, to give Hf(IV) with 1 × trifluoroacetate, at a net charge of q"], "method": {"solvent": "There are two models of the water, both inside a continuum. The fuller one gives each solute 12 explicit outer waters, beyond any that are bound to its centre. The other has no outer waters. The continuum has no hydrogen bonds, and hydrates small or highly charged ions too weakly, so without outer waters a reaction that neutralises charge is often too favourable by many powers of ten.", "structures": "The learned potential OrbMol-v2, with a cheap continuum and corrections from DFT, searched the number of bound waters, the donors, the protons' places, the shape and the conformation. The lowest forms were then relaxed in B3LYP-D4 by PySCF, in C-PCM water with SMD's radii, with def2-SVP on H to F, def2-TZVP on heavier atoms (less the main groups' f functions), and diffuse functions on N, chalcogens and halogens. They were ranked by their free energy in ωB97M-V, the main method, less 8 kJ/mol for each bound water, which is our estimate of its gain from outer waters. The lowest was given outer waters, as were any close second and any likely form with one or two more bound waters, which may last only among outer ones. The lowest of those was then taken, by that method and the potential's vibrations, or by DFT's own where those were in doubt. It's used in every method. The model with no outer waters uses the form from which that cluster was begun, which needn't be its own lowest. Except under its clusters, a species is described below as it is with no outer waters.", "outer_waters": "The learned potential searched about 250 arrangements of the outer waters on that form, and B3LYP-D4 relaxed the whole of the likeliest cluster in which the solute keeps its protons and ligands. Its vibrations are from one-sided differences of DFT's forces, less the potential's estimate of their anharmonic error. A solute X has the chemical potential of X(H₂O)₁₂, less that of (H₂O)₁₂ at a twelfth of the liquid's concentration. One minimum so stands for the liquid's many arrangements. Bound waters may come off as it relaxes, which leaves more than 12 outer ones, and those further ones are subtracted at water's own chemical potential. The solute's conformation isn't searched again among the waters, so it may keep an inner hydrogen bond that they would really open. A free ligand, or an ion with only water's ligands, usually has the mean of two or three independent searches. Any CCSD(T) value with outer waters is ωB97M-V's, plus what CCSD(T) changes in the reaction without them, in which each proton is for this counted as H₃O⁺ less H₂O. There is none if a species has another form among the waters.", "free_energies": "All methods share the terms for nuclear motion: a rigid rotor with B3LYP-D4's unscaled harmonic vibrations, from differences of its forces, with Grimme's free-rotor entropy for modes under about 100 cm⁻¹. Small imaginary wavenumbers, which waters' nearly free turns often give, count as real. The terms include the spin's multiplicity and the symmetry number, which for a complex and its clusters is that of its donors on the nearest ideal polyhedron, halved if it's chiral and its ligand isn't. A linear complex has the whole molecule's, if that is larger. Other forms, conformers and orbital degeneracy aren't counted. Solutes are at 1 mol/L, and water is the pure liquid.", "stand_ins": "So it searched again, with a closed-shell element standing in for the centre, for the outer waters of [Hf(OH)₄(H₂O)₂], and for the outer waters of [Hf(C₂F₃O₂)(OH)₃(H₂O)₂]. DFT relaxed both results with the real element, and the second was taken if it was clearly lower or a new form.", "energies": "Final energies are single points by PySCF, in the def2-TZVPD basis with density fitting, in SMD's continuum of water at 25 °C, with SMD18's radii for Br and I and at least 2 Å for each metal. Elements past Kr have def2's scalar-relativistic core potentials, and there is no other relativity, no spin–orbit coupling and no counterpoise correction. The second continuum is C-PCM, with 1.2 times the van der Waals radii (1.32 Å for H, and at least 2.4 Å for metals) and no surface tensions. The values in a vacuum are on the same structures. There most ions with two or more negative charges don't bind their last electrons, which only the basis holds in. CCSD(T) is a composite estimate of its basis limit in a vacuum, with ωB97M-V's solvation energy added: Hartree–Fock in quadruple zeta, MP2's correlation extrapolated from triple and quadruple zeta (both by PySCF), and Psi4's DLPNO-CCSD(T) less its local MP2 in triple zeta, with its normal cut-offs, but for a tight one on pairs and looser ones on triples. The bases are jun-cc-pV(n+d)Z for H, B to F and Al to Cl, cc-pwCVnZ for the d block, and aug-cc-pwCVnZ less its highest diffuse shell for the heavier p block, with core potentials from Cu on. The d block's outer cores and the heavier p block's d shells are correlated, and other cores are frozen. On 14 small reactions of ours, the local approximation was 0.014 eV (0.6% of their mean size) from canonical CCSD(T) on average, and at most 0.04 eV (3%), and bound every complex a little too weakly.", "water": "With outer waters, a water molecule's chemical potential is the step from (H₂O)₁₂ to (H₂O)₁₃, by the means of about 16 searches of each. Without them, it's that of one molecule in the continuum, at 55.34 mol/L.", "protons": "With outer waters, the proton's chemical potential is calculated, as the step from (H₂O)₁₂ to H⁺(H₂O)₁₂. Without them it isn't calculated: its hydration free energy is −1112.5 kJ/mol, which Tissandier and colleagues derived from measurements (as given by Kelly, Cramer and Truhlar, J. Phys. Chem. B 111, 408).", "properties": "Charges, spins and Wiberg's bond orders are of ωB97M-V's orbitals in SMD, in intrinsic atomic orbitals that are built on the free atoms' Hartree–Fock orbitals. The frontier levels are that calculation's too, where the lowest empty one is often a diffuse state, and the dipole is about the centre of mass.", "tests": "Of 464 species that were searched again with twice the starts, 13 came out over 14 kJ/mol lower with outer waters, which is 2.5 powers of ten in a constant, and 13 as much higher. The largest fall was 25 kJ/mol. Of 925 searches of outer waters on ions that had several, 1 ended over 25 kJ/mol above their middle one, or the lower of two. Such a stray is left out, but wouldn't be noticed in a complex with a ligand, which nearly always has only one. In 189 reactions with no outer waters, ωB97M-V/def2-QZVPPD was 2.9 kJ/mol from the main method on average (4.2% of their free energies' mean size). In 189 reactions with no outer waters, ωB97M-V by Psi4 was 0.9 kJ/mol from the main method on average (1.3% of their free energies' mean size).", "runs": "The runs below include those on rival forms, whose warnings needn't apply to the forms that are used."}, "results": [{"model": "with 12 outer waters", "equation": "[Hf(OH)₄(H₂O)₂] + C₂F₃O₂⁻ + H⁺ ⇌ [Hf(C₂F₃O₂)(OH)₃(H₂O)₃]", "known_error": "We found too few measured constants of this sort to check it. As a rough guide, this is the check of our binding constants. Against 553 binding constants that were measured, or follow from measured constants, ωB97M-V's values with 12 outer waters were 2.5 powers of ten off on average (50% of their mean size), with a mean error of +1.8.", "scatter": "Independent searches of one solute's outer waters scatter by about 6 kJ/mol, which here is a standard deviation of about 1.3 in the value.", "log₁₀ K of exchange": {"ωB97M-V": 7.1, "PBE0-D3(BJ)": 4.5, "r²SCAN-D4": 5.8}, "agreement": "The 3 methods agree in sign, and span 2.6, or 37% of ωB97M-V's value. They share the structures and the model of the water, whose errors aren't in that spread."}, {"model": "with no outer waters", "equation": "[Hf(OH)₄(H₂O)₂] + C₂F₃O₂⁻ + H⁺ ⇌ [Hf(C₂F₃O₂)(OH)₃(H₂O)₂] + H₂O", "known_error": "We found too few measured constants of this sort to check it. As a rough guide, this is the check of our binding constants. Against 553 binding constants that were measured, or follow from measured constants, ωB97M-V's values with no outer waters were 9.3 powers of ten off on average (185% of their mean size), with a mean error of +9.3.", "log₁₀ K of exchange": {"ωB97M-V": 6.3, "PBE0-D3(BJ)": 9.0, "r²SCAN-D4": 7.7, "LC-ωPBE-D3(BJ)": 8.9, "CCSD(T)": 8.2}, "agreement": "The 5 methods agree in sign, and span 2.7, or 43% of ωB97M-V's value. They share the structures and the model of the water, whose errors aren't in that spread.", "in_another_continuum": {"ωB97M-V in C-PCM": 7.2}}], "free_energy's_parts_kJ_per_mol": {"ωB97M-V energy in a vacuum": -1497.2, "ωB97M-V SMD solvation": 277.8, "the protons' cited hydration": 1112.5, "B3LYP-D4 nuclear motion, with spin and symmetry": 71.1, "total with no outer waters": -35.7, "ωB97M-V change to the model with outer waters": -4.7, "total with 12 outer waters": -40.4}, "species": [{"species": "[Hf(OH)₄(H₂O)₂]", "spin": "singlet", "coordination_number": 6, "shape": "distorted octahedral", "opposite_each_other": ["H₂O and OH", "H₂O and OH", "OH and OH"], "bonds_to_the_centre": [{"donor": "OH", "B3LYP-D4_lengths_Å": [2.021, 2.024, 2.038, 2.04], "ωB97M-V_bond_orders": [0.82, 0.81, 0.76, 0.76]}, {"donor": "H₂O", "B3LYP-D4_lengths_Å": [2.356, 2.368], "ωB97M-V_bond_orders": [0.29, 0.28]}], "ωB97M-V_charges_e": {"Hf": 1.69, "H₂O, on average": 0.17, "OH, on average": -0.51}, "most_positive_proton": {"on": "O", "ωB97M-V_charge_e": 0.435, "B3LYP-D4_bond_length_Å": 0.971}, "ωB97M-V_levels_eV": {"highest filled": -10.552, "lowest empty": 0.599}, "ωB97M-V_dipole_D": 15.72, "ωB97M-V_SMD_solvation_energy_kJ_per_mol": -217.2, "CCSD_T1_diagnostic": 0.015, "B3LYP-D4_zero_point_energy_kJ_per_mol": 253.5, "symmetry_number": 2, "searched": {"relaxations by the learned potential": 264, "constitutions ranked by DFT": 9, "forms that DFT began to relax": 6}, "other_forms": [{"form": "[Hf(OH)₄(H₂O)]", "spin": "singlet", "shape": "trigonal bipyramidal", "donors": {"OH": 4, "H₂O": 1}, "free_energy_above_it_with_no_outer_waters_kJ_per_mol": {"ωB97M-V": 10.7, "PBE0-D3(BJ)": 4.7, "r²SCAN-D4": 11.2, "LC-ωPBE-D3(BJ)": 7.1}}], "its_clusters_with_outer_waters": [{"hydrogen_bonds_given_to_the_outer_waters": 7, "hydrogen_bonds_taken_from_them": 5, "ωB97M-V_charge_on_them_e": 0.03, "B3LYP-D4_bonds_to_the_centre_Å": {"OH": [1.998, 2.036, 2.067, 2.097], "H₂O": [2.283, 2.369]}, "ωB97M-V_chemical_potential_less_that_with_no_outer_waters_kJ_per_mol": -18.2}, {"hydrogen_bonds_given_to_the_outer_waters": 8, "hydrogen_bonds_taken_from_them": 5, "ωB97M-V_charge_on_them_e": 0.0, "B3LYP-D4_bonds_to_the_centre_Å": {"OH": [2.013, 2.021, 2.071, 2.114], "H₂O": [2.293, 2.334]}, "ωB97M-V_chemical_potential_less_that_with_no_outer_waters_kJ_per_mol": -17.4}, {"hydrogen_bonds_given_to_the_outer_waters": 6, "hydrogen_bonds_taken_from_them": 4, "ωB97M-V_charge_on_them_e": 0.13, "B3LYP-D4_bonds_to_the_centre_Å": {"OH": [2.0, 2.057, 2.061, 2.087], "H₂O": [2.28, 2.326]}, "ωB97M-V_chemical_potential_less_that_with_no_outer_waters_kJ_per_mol": -18.5}]}, {"species": "C₂F₃O₂⁻", "spin": "singlet", "ωB97M-V_most_negative_donor's_charge_e": -0.73, "ωB97M-V_levels_eV": {"highest filled": -10.246, "lowest empty": 1.077}, "ωB97M-V_dipole_D": 6.32, "ωB97M-V_SMD_solvation_energy_kJ_per_mol": -242.4, "CCSD_T1_diagnostic": 0.0149, "B3LYP-D4_zero_point_energy_kJ_per_mol": 67.6, "symmetry_number": 1, "searched": {"relaxations by the learned potential": 132, "constitutions ranked by DFT": 1, "forms that DFT began to relax": 2}, "its_clusters_with_outer_waters": [{"hydrogen_bonds_given_to_the_outer_waters": 0, "hydrogen_bonds_taken_from_them": 4, "ωB97M-V_charge_on_them_e": -0.23, "ωB97M-V_chemical_potential_less_that_with_no_outer_waters_kJ_per_mol": 12.7}, {"hydrogen_bonds_given_to_the_outer_waters": 0, "hydrogen_bonds_taken_from_them": 4, "ωB97M-V_charge_on_them_e": -0.25, "ωB97M-V_chemical_potential_less_that_with_no_outer_waters_kJ_per_mol": 9.7}, {"hydrogen_bonds_given_to_the_outer_waters": 0, "hydrogen_bonds_taken_from_them": 4, "ωB97M-V_charge_on_them_e": -0.25, "ωB97M-V_chemical_potential_less_that_with_no_outer_waters_kJ_per_mol": 10.7}]}, {"species": "[Hf(C₂F₃O₂)(OH)₃(H₂O)₂]", "spin": "singlet", "coordination_number": 6, "shape": "distorted octahedral", "opposite_each_other": ["H₂O and OH", "H₂O and OH", "OH and carboxyl O of C₂F₃O₂"], "bonds_to_the_centre": [{"donor": "carboxyl O of C₂F₃O₂", "B3LYP-D4_lengths_Å": [2.232], "ωB97M-V_bond_orders": [0.39]}, {"donor": "OH", "B3LYP-D4_lengths_Å": [1.996, 1.997, 2.001], "ωB97M-V_bond_orders": [0.87, 0.87, 0.85]}, {"donor": "H₂O", "B3LYP-D4_lengths_Å": [2.284, 2.337], "ωB97M-V_bond_orders": [0.34, 0.29]}], "ωB97M-V_charges_e": {"Hf": 1.73, "C₂F₃O₂": -0.66, "H₂O, on average": 0.16, "OH, on average": -0.46}, "most_positive_proton": {"on": "O", "ωB97M-V_charge_e": 0.441, "B3LYP-D4_bond_length_Å": 0.971}, "ωB97M-V_levels_eV": {"highest filled": -10.909, "lowest empty": 0.616}, "ωB97M-V_dipole_D": 8.84, "ωB97M-V_SMD_solvation_energy_kJ_per_mol": -151.0, "CCSD_T1_diagnostic": 0.0149, "B3LYP-D4_zero_point_energy_kJ_per_mol": 294.3, "symmetry_number": 1, "searched": {"relaxations by the learned potential": 176, "constitutions ranked by DFT": 17, "forms that DFT began to relax": 9}, "other_forms": [{"form": "[Hf(C₂F₃O₂)(OH)₃(H₂O)₃]", "spin": "singlet", "shape": "capped octahedral", "donors": {"carboxyl O of C₂F₃O₂": 1, "OH": 3, "H₂O": 3}, "free_energy_above_it_with_no_outer_waters_kJ_per_mol": {"ωB97M-V": 22.7, "PBE0-D3(BJ)": 29.7, "r²SCAN-D4": 20.7, "LC-ωPBE-D3(BJ)": 30.0}}], "B3LYP-D4_harmonic_wavenumbers_cm⁻¹": "25i 30 46 68 76 98 104 119 130 137 144 154 166 170 179 191 196 210 266 279 290 298 331 353 361 379 385 426 466 515 543 552 557 573 598 613 717 794 809 881 1103 1153 1206 1476 1574 1576 1694 3296 3748 3793 3823 3840 3841 3848", "B3LYP-D4_atoms_Å": "Hf 0.000 0.000 0.000; O -0.080 0.695 -2.120; C 0.376 1.650 -2.812; C 0.028 1.530 -4.328; F 0.462 2.580 -5.034; F -1.303 1.436 -4.507; F 0.586 0.422 -4.854; O 1.042 2.620 -2.440; O 2.190 -0.481 -0.657; O 0.999 2.046 0.177; O -0.427 -1.854 -0.618; O 0.537 -0.368 1.888; O -1.808 0.759 0.371; H -0.588 -2.135 -1.529; H 2.298 -1.209 -1.292; H 1.814 2.124 0.699; H 1.401 -0.615 2.244; H -2.632 0.593 -0.106; H 1.172 2.449 -0.715; H 2.735 0.250 -0.994", "forms_compared_with_outer_waters": {"about": "Each is from its own search, and as DFT left it. Their free energies are by ωB97M-V and the learned potential's vibrations, and are unsure by about 10 kJ/mol. ", "forms": [{"form": "[Hf(C₂F₃O₂)(OH)₃(H₂O)₃]", "spin": "singlet", "shape": "capped octahedral", "donors": {"carboxyl O of C₂F₃O₂": 1, "H₂O": 3, "OH": 3}, "free_energy_kJ_per_mol": 0}, {"form": "[Hf(C₂F₃O₂)(OH)₃(H₂O)₂]", "spin": "singlet", "shape": "octahedral", "donors": {"carboxyl O of C₂F₃O₂": 1, "H₂O": 2, "OH": 3}, "free_energy_kJ_per_mol": 2}]}, "its_clusters_with_outer_waters": [{"its_form_in_this_cluster": {"form": "[Hf(C₂F₃O₂)(OH)₃(H₂O)₃]", "spin": "singlet", "shape": "capped octahedral", "donors": {"carboxyl O of C₂F₃O₂": 1, "H₂O": 3, "OH": 3}}, "hydrogen_bonds_given_to_the_outer_waters": 7, "hydrogen_bonds_taken_from_them": 5, "ωB97M-V_charge_on_them_e": 0.05, "B3LYP-D4_bonds_to_the_centre_Å": {"carboxyl O of C₂F₃O₂": [2.264], "OH": [2.049, 2.05, 2.101], "H₂O": [2.286, 2.29, 2.306]}, "ωB97M-V_chemical_potential_less_that_with_no_outer_waters_kJ_per_mol": -13.7}], "the_first_cluster's_B3LYP-D4_atoms_Å": "Hf 0.000 0.000 0.000; O 0.031 0.238 -2.251; C 0.522 1.048 -3.077; C 0.025 0.878 -4.546; F -0.901 1.823 -4.820; F -0.535 -0.314 -4.777; F 1.030 1.035 -5.425; O 1.313 1.981 -2.879; O 1.924 -0.991 -0.795; O 1.369 1.824 -0.209; O -0.843 -1.808 -0.465; O 1.222 -0.267 1.688; O -1.443 1.413 -0.353; H -0.604 -2.280 -1.289; H 2.305 -1.663 -0.191; H 2.258 1.708 0.209; H 0.780 -0.132 2.538; H -2.135 1.600 0.301; H 1.507 2.045 -1.166; H 1.949 -1.375 -1.716; O -1.409 -0.294 1.776; H -1.459 -1.240 2.056; H -2.335 0.064 1.710; O 0.977 -4.272 2.823; H 1.642 -3.686 2.386; H 1.129 -4.160 3.774; O -1.312 -3.039 1.901; H -0.521 -3.492 2.282; H -1.055 -2.780 0.979; O -2.965 -1.770 -3.383; H -2.912 -0.810 -3.156; H -3.337 -2.160 -2.566; O -3.722 0.988 1.462; H -4.282 1.191 2.226; H -4.318 0.608 0.768; O -3.112 0.862 -2.476; H -3.910 0.644 -1.954; H -2.436 1.057 -1.779; O -3.524 -2.361 -0.689; H -3.704 -3.050 -0.009; H -2.577 -2.102 -0.547; O 2.601 -2.514 1.475; H 2.120 -1.671 1.714; H 3.508 -2.402 1.800; O -5.018 -0.138 -0.628; H -4.548 -1.017 -0.633; H -5.966 -0.334 -0.670; O 1.951 -2.011 -3.266; H 1.050 -2.418 -3.286; H 2.569 -2.752 -3.354; O -0.568 -3.007 -3.027; H -0.749 -3.955 -3.109; H -1.418 -2.547 -3.261; O -3.703 -4.220 1.375; H -4.338 -3.973 2.064; H -2.832 -3.865 1.687; O 3.480 1.165 1.383; H 2.739 0.545 1.618; H 4.149 0.607 0.958"}], "run_times": ["a search by a learned potential (OrbMol-v2, with a cheap continuum), with single points by B3LYP-D4 in C-PCM water in PySCF, 3 runs (3 to 18 atoms): 18 to 164 s each on 8 vCPUs (AMD EPYC, Intel Xeon).", "relaxation of the likeliest forms by B3LYP-D4 in C-PCM water, in PySCF (18 atoms): 314 s on 8 vCPUs (AMD EPYC).", "a search by a learned potential (OrbMol-v2, with a cheap continuum), with single points and forces by B3LYP-D4 in C-PCM water in PySCF, 2 runs (21 to 26 atoms): 214 to 868 s each on 8 vCPUs (AMD EPYC).", "relaxation of the likeliest forms by B3LYP-D4 in C-PCM water, in PySCF, 2 runs (3 to 7 atoms): 17 to 52 s each on 4 vCPUs (AMD EPYC).", "vibrations by B3LYP-D4 in C-PCM water, in PySCF, 3 runs (3 to 12 atoms): 5 to 464 s each on 4 vCPUs (AMD EPYC).", "def2-TZVPD single points in PySCF, in four functionals in SMD water, and in ωB97M-V also in C-PCM and a vacuum, 10 runs (3 to 20 atoms): 11 to 1,313 s each on 4 vCPUs (AMD EPYC, Intel Xeon).", "vibrations by B3LYP-D4 in C-PCM water, in PySCF, 3 runs (15 to 23 atoms): 211 to 855 s each on 16 vCPUs (AMD EPYC).", "a search for forms with more bound waters by a learned potential (OrbMol-v2, with a cheap continuum), with single points by B3LYP-D4 in C-PCM water in PySCF, 2 runs (21 to 26 atoms): 96 to 100 s each on 8 vCPUs (AMD EPYC, Intel Xeon).", "a search of outer waters by a learned potential (OrbMol-v2, with a cheap continuum), 8 runs (43 to 59 atoms): 445 to 1,392 s each on 32 vCPUs (AMD EPYC, Intel Xeon).", "relaxation with outer waters by B3LYP-D4 in C-PCM water, in PySCF, 11 runs (43 to 56 atoms): 637 to 2,813 s each on 16 vCPUs (AMD EPYC, Intel Xeon).", "a search of outer waters by a learned potential (OrbMol-v2, with a cheap continuum), with a closed-shell stand-in for the centre, 5 runs (51 to 59 atoms): 645 to 2,298 s each on 32 vCPUs (AMD EPYC, Intel Xeon).", "vibrations with outer waters by B3LYP-D4 in C-PCM water, in PySCF, 12 runs (43 to 59 atoms): 1,375 to 2,599 s each on 32 vCPUs (AMD EPYC, Intel Xeon).", "def2-TZVPD single points in PySCF, in three functionals in SMD water, 6 runs (43 to 51 atoms): 698 to 1,152 s each on 16 vCPUs (AMD EPYC, Intel Xeon).", "relaxation of the likeliest forms by B3LYP-D4 in C-PCM water, in PySCF (26 atoms): 834 s on 16 vCPUs (AMD EPYC).", "def2-TZVPD single points in PySCF, in four functionals in SMD water, and in ωB97M-V also in C-PCM and a vacuum (23 atoms): 722 s on 8 vCPUs (AMD EPYC).", "def2-TZVPD single points in PySCF, in three functionals in SMD water, 2 runs (56 to 59 atoms): 942 to 1,780 s each on 32 vCPUs (Intel Xeon).", "relaxation with outer waters by B3LYP-D4 in C-PCM water, in PySCF, 2 runs (59 atoms): 1,375 to 1,506 s each on 32 vCPUs (AMD EPYC, Intel Xeon)."]}